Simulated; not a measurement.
{"formula": "Nd2Ru2O7", "space_group": "Fd-3m", "property": "electric field gradients and quadrupole couplings", "method": {"name": "r²SCAN", "program": "our DFT code", "known_error": "In our tests on 74 crystals, none a known magnet or with a U, 83 quadrupole couplings lay typically 10% from the measured ones, but small ones can be far off, and in four salts with nearly degenerate d orbitals Fe's Mössbauer splittings were mostly 1.6 to 3 times too large."}, "notes": ["The gradients are for atoms at rest. Vzz is the tensor's principal value of largest size. A coupling is the size of eQVzz/h, for the isotope's tabulated quadrupole moment Q (Stone, IAEA, INDC(NDS)-0833, 2021). A site's number counts its element's sites in the structure's order.", "Any hyperfine field from the 4f moments of Nd is left out.", "The remaining notes are on the crystal's structure and ground state.", "Nd is calculated as trivalent, with its 4f electrons held in the core, so their moment and levels are left out. Its PAW file is pslibrary's, regenerated with an added f projector that was set by agreement with VASP.", "r²SCAN can choose the wrong magnetic order, or give one to a crystal that really has none."], "caution": "The crystal's structure or ground state is in some doubt; see the notes after the results.", "structure": {"origin_choice": 2, "cell": {"a": 10.381}, "sites": [["Nd", "16c", 0, 0, 0], ["Ru", "16d", 0.5, 0.5, 0.5], ["O", "8a", 0.125, 0.125, 0.125], ["O", "48f", 0.4193, 0.125, 0.125]], "relaxed_in": "r²SCAN", "starting_structure": "a calculated one from the Materials Project"}, "values": {"sites": {"Nd": {"Vzz_1e21_V_per_m2": null}, "Ru": {"Vzz_1e21_V_per_m2": -17.4, "asymmetry": 0.04, "isotope": "101Ru", "quadrupole_coupling_size_MHz": 194, "highest_NQR_line_MHz": 58.1}, "O1": {"Vzz_1e21_V_per_m2": -0.126, "asymmetry": 0.13, "Vzz_axis": "along ⟨100⟩", "isotope": "17O", "quadrupole_coupling_size_MHz": 0.078, "highest_NQR_line_MHz": 0.023}, "O2": {"Vzz_1e21_V_per_m2": 6.66, "asymmetry": 0.42, "Vzz_axis": "along ⟨110⟩", "isotope": "17O", "quadrupole_coupling_size_MHz": 4.12, "highest_NQR_line_MHz": 1.2}}}, "ground_state": {"method": "r²SCAN", "program": "our DFT code", "energy_above_hull_meV_per_atom": 3, "magnetic_order_without_4f_moments": "antiferromagnetic", "kind_of_order_is_decided_in_this_method": false}, "notes_on_the_results": {"notes": ["In 10²¹ V/m², Vzz comes out as −24.0 (asymmetry 0.06) at Nd. That isn't given as a value, since the 4f electrons are frozen as a round shell, which leaves out their own gradient.", "By Löwdin's projections, O1's p orbital along the axis of Vzz holds 1.66 electrons, and the two across it 1.66 each on average; O2's p orbital along the axis of Vzz holds 1.54 electrons, and the two across it 1.70 each on average. These counts move charge from anions to cations, so they compare only between sites with like neighbours, and to about 0.03 electron. In our tests an imbalance of under 0.2 electron followed the gradient poorly.", "The structure's symmetry would allow no gradient at O1, but the magnetic order, or a distortion too slight to be shown, breaks that symmetry.", "The gradients are those of the magnetic state, whose order, uneven filling of the orbitals or slight distortion can give a site a gradient or an asymmetry that the structure's symmetry forbids. Where it makes a site's atoms differ, the largest is given. Vzz runs from +6.35 to +6.66 at O2. An NQR line leaves out the hyperfine field of that order, which would split it.", "The remaining notes are on the crystal's structure and ground state.", "The magnetic order is undecided, since the states that were compared may fill their orbitals differently.", "In its magnetic order, a distortion shifts atoms by up to 0.02 Å, which is averaged out in the structure that is given.", "Without a U, the gap in r²SCAN of a compound with moments on an open d shell can be several times too narrow.", "The ground state leaves out spin–orbit coupling, which is strong on Ru, and can change or remove the moments, and with them the order and any gap."]}, "run_times": {"this_property": ["Our DFT code, r²SCAN single point with electric field gradients (44 atoms, 72 k-points, spin-polarised): 46 s on 16 vCPUs (AMD EPYC).", "Our DFT code, r²SCAN single point (44 atoms, 72 k-points, spin-polarised): 71 s on 16 vCPUs (AMD EPYC).", "Together these used 31 vCPU-minutes."]}}